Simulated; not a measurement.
{"formula": "Fr2Pd3S4", "space_group": "Fmmm", "property": "relaxed structure and formation energy", "method": {"name": "r²SCAN+rVV10", "program": "dft", "known_error": "On compounds with a large volume per atom in our tests, it missed measured formation enthalpies by 0.06 eV per atom and volumes by 1.7% on average."}, "notes": ["A learned potential took the relaxation's first steps, and DFT finished it. No distortion of lower symmetry was looked for, except any that an order of spins or orbitals brings, so the crystal may be unstable against one.", "The values with spin–orbit coupling rest on a further run, with no atom moved. All the others leave it out.", "The hull is built from a list of measured and predicted phases of these elements, in the same method. Most of those were relaxed by a learned potential and then loosely by DFT, which in a few left the potential's cell as it was.", "A label such as Pd1 counts that element's sites, in the structure's order.", "Nearly all the compounds of Fr from which the hull is built are copies of like elements' compounds, so a missing competing phase is likelier than usual.", "Francium has no stable isotope, so this crystal is radioactive.", "The gap in r²SCAN+rVV10 is typically 20 to 30% too narrow, by our tests."], "structure": {"cell": {"a": 6.32, "b": 10.717, "c": 14.248}, "sites": [["Fr", "8i", 0, 0, 0.3386], ["Pd", "4a", 0, 0, 0], ["Pd", "8e", 0.25, 0.25, 0], ["S", "16m", 0, 0.1681, 0.1065]], "relaxed_in": "r²SCAN+rVV10", "before_relaxation": {"source": "a guess, made by putting other elements into another crystal's structure, with its cell estimated from like compounds, by learned potentials and a fit to DFT's volumes", "space_group": "Fmmm", "cell": {"a": 6.392, "b": 10.771, "c": 14.511}, "sites": [["Fr", "8i", 0, 0, 0.3383], ["Pd", "4a", 0, 0, 0], ["Pd", "8e", 0.25, 0.25, 0], ["S", "16m", 0, 0.1688, 0.1066]]}}, "values": {"formation_energy_eV_per_atom": -0.868, "energy_above_hull_meV_per_atom": 0, "band_gap_eV": 1.51, "gap_is_direct": false, "least_direct_gap_eV": 1.58, "density_g_per_cm3": 6.15, "volume_Å3_per_atom": 26.81, "magnetic_order": "none", "formation_energy_with_spin_orbit_eV_per_atom": -0.87, "band_gap_with_spin_orbit_eV": 1.5, "least_direct_gap_with_spin_orbit_eV": 1.58, "dimensions_of_bonding": 3, "is_polar": false, "nearest_neighbours_Å": {"Pd–S": 2.36, "Fr–S": 3.64}, "neighbours": {"Fr": "8 S (2 at 3.64, 4 at 3.72 and 2 at 3.77 Å)", "Pd1": "4 S at 2.36 Å [PdS₄ square, angles 80 to 100°]", "Pd2": "4 S at 2.36 Å [PdS₄ square, angles 80 to 100°]", "S": "3 Pd at 2.36 Å and 4 Fr (1 at 3.64, 2 at 3.72 and 1 at 3.77 Å)"}, "shortest_distances_of_other_pairs_Å": {"Pd–Pd": 3.11, "Fr–Pd": 3.87}, "lowest_mixture_of_other_formulas": [{"formula": "FrPd2S3", "space_group": "R-3m", "share_of_atoms": 0.558, "formation_energy_eV_per_atom": -0.733, "structure_is_by_analogy": true}, {"formula": "Fr2PdS2", "space_group": "Immm", "share_of_atoms": 0.323, "formation_energy_eV_per_atom": -1.018, "structure_is_by_analogy": true}, {"formula": "Pd16S7", "space_group": "I-43m", "share_of_atoms": 0.119, "formation_energy_eV_per_atom": -0.321, "structure_is_from": "the Materials Project"}], "energy_above_that_mixture_meV_per_atom": -92}, "notes_on_the_results": {"notes": ["Through its 4 S, each Pd shares edges with 4 Pd. That count leaves out Fr.", "The formation energy is relative to bcc Fr (a calculated form, as the solid has never been made), fcc Pd (ferromagnetic in r²SCAN+rVV10, unlike the real metal; the moments lower that metal by about 10 meV per Pd atom) and orthorhombic S₈.", "Another structure of this formula, one built by analogy with a form of Rb₂Pd₃S₄, in space group Fddd, lies 1 meV per atom above the crystal, which counts as a tie, and has nearly the same volume.", "The relaxed crystal is itself among the listed phases, one built by analogy with a form of Cs₂Pd₃S₄.", "No moments survive from a start with parallel spins.", "The band gap is indirect, from the zone-boundary point k = (0, 1, 1) to a point near k = (0.37, 0.04, 1). The least direct gap lies at a point near k = (0, 0.71, 1). Here k is in the reciprocal axes of the conventional cell."]}, "run_times": {"relaxation_and_ground_state": ["The learned potential PET-MAD, first guess at the structure, which DFT may not use (9 atoms): 15 s on 4 vCPUs (AMD EPYC).", "r²SCAN+rVV10 single point, 3 runs (9 atoms): from 36 s (32 k-points) to 60 s (45 k-points, spin-polarised) on 4 vCPUs (Intel Xeon), summing to 2.3 min.", "r²SCAN+rVV10 relaxation (9 atoms, 45 k-points, 6 steps): 2.2 min on 4 vCPUs (Intel Xeon).", "r²SCAN+rVV10 single point with band energies, 2 runs (9 atoms, 45 k-points): 8 s (bands at 73 k-points) and 14 s (bands at 71 k-points) on 16 vCPUs (Intel Xeon).", "r²SCAN+rVV10 single point with band energies (9 atoms, 45 k-points, bands at 34 k-points): 39 s on 4 vCPUs (Intel Xeon).", "r²SCAN+rVV10+SOC single point with band energies (9 atoms, 32 k-points, bands at 12 k-points): 52 s on 16 vCPUs (Intel Xeon).", "Together these used 42 vCPU-minutes."]}}